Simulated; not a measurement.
{"material": "amorphous SiO₂/largely crystalline HfO₂ with an oxide layer of 75% Sr and 25% Ti", "family": "dipole layers between amorphous silica and largely crystalline hafnia", "design": {"dopant": "Ti", "codopant": "Sr", "share": 75}, "added_cations_1e14_per_cm2": {"Sr": 5.44, "Ti": 1.81}, "method": "Learned potentials made this structure. NEP89 quenched the two films, and PET-MAD relaxed them, and then, with every mass set to 25 u, melted the middle of the stack at 5000 K, held it at 3200 K for 4.5 ps, cooled it to 1400 K in 9 ps and then to 100 K, and relaxed it. r²SCAN at 500 eV (PAW, Γ point, dipole correction) then relaxed it for up to 12 steps, towards 0.12 eV/Å. Atoms tagged 0 stayed where the potentials put them, and those tagged 2 moved as one body. The undoped stacks' and crystalline oxides' values were calculated beforehand in the DFT code, with the same PAW files. A threshold shift is the vacuum step of a blank, which is the same stack with a layer of HfO₂, less this stack's.", "check_against_measurements": "This method missed its check: for six elements, differences between mean shifts were 0.32 V off, where 0.25 was allowed and predicting no change gives 0.44. That supports a large change's direction, and not its size. The other quantities are unchecked. Measured with Sr alone, in other stacks: the most negative of five caps of unknown dose (Kirsch et al., Applied Physics Letters, 2008), whose shifts were 0.25 to 0.6 V in size (Sivasubramani et al., VLSI Symposium 2007). Measured with Ti alone, in other stacks: about +0.25 V for 1 nm of its oxide (Maeng et al., Applied Physics Letters 96, 082905, 2010).", "limits": "There is no silicon channel, gate metal or fixed charge, and the layer was put at the interface by hand. The potentials have no explicit long-range electrostatics. PET-MAD's energies favour large dipoles more than r²SCAN's do, so it probably exaggerates differences between layers. The slab's free faces can set its gap. The melt's height is fixed by an assumed volume for each oxide, which the added thickness mostly repeats.", "note": "This is one small glass. Its step scatters from glass to glass by 0.6 to 1.2 V, depending on the layer, so only the mean of many is a prediction. A state's shares are as the DFT code divides it among the atoms, and another division would give other shares.", "zero_of_the_shifts": "The blank only adds HfO₂ to HfO₂, which should shift nothing, yet its vacuum step lies 0.26 ± 0.05 V from that of the stack with no layer, for an unknown cause. So the zero of these shifts is unsure by about that much, and those from the blank were mostly more negative than the measured ones.", "threshold_shift_of_all_cells_V": {"mean": -0.927, "standard_error": 0.08, "cells": 128, "mean_from_the_stack_with_no_layer": -0.662}, "r2SCAN": {"vacuum_step_hafnia_less_silica_eV": 1.075, "slab_gap_eV": 3.086, "highest_filled_state_shares": {"O": 0.93, "Si": 0.0, "Hf": 0.03, "Sr": 0.03, "Ti": 0.0}, "lowest_empty_state_shares": {"O": 0.2, "Si": 0.0, "Hf": 0.04, "Sr": 0.01, "Ti": 0.75}, "threshold_shift_V": -2.694, "largest_force_left_eV_per_angstrom": 0.099, "dopants": {"Sr": {"effective_coordination_number": 4.88, "oxygen_bond_angstrom": 2.479, "share_of_its_oxygens_on_Si": 0.58, "share_of_its_oxygens_on_Hf": 0.46}, "Ti": {"effective_coordination_number": 4.4, "oxygen_bond_angstrom": 1.882, "share_of_its_oxygens_on_Si": 0.33, "share_of_its_oxygens_on_Hf": 0.78}}, "Si_O_Si_bridges": 42, "oxygens_on_one_Si": 12, "O_O_bonds": 0}, "structure_from_the_learned_potentials": {"cell_angstrom": [10.5, 10.5, 29.0], "elements": "O O O O O O Si Si O Si Si O Si Si O O O Si O O O O O Si O Si O O O O O O Si O O Si Si Si O Si O O O O Si O O O Si O O Si Si Si O Si O O O Si O Si O O O Si O O O Si O O O Hf O Hf O O Hf O O O O O Hf Hf O O O O O O Hf O Hf O O O O Hf O O O O O O Hf Hf Hf Hf O O Hf O O O Hf Hf O O O Hf O O O Hf Hf Hf O Hf O O O Hf Hf O O Hf O O O O O Hf O Sr O O O Sr O Ti O Sr O O Sr Ti Sr O O Sr", "tags": "010010110101110000001111100001100101110110010101000011100010001111111111211221122212122212112112111122211112121122222122212122222121121112112111111111111111111111", "positions_angstrom": [[6.141, 8.973, 7.363], [10.456, 2.483, 12.055], [9.391, 1.949, 9.123], [10.166, 5.298, 6.317], [1.07, 7.724, 9.89], [6.963, 2.756, 8.475], [8.313, 3.195, 9.336], [2.54, 0.47, 13.656], [1.742, 6.793, 5.545], [4.54, 8.323, 11.475], [8.683, 5.002, 6.923], [8.685, 0.349, 11.206], [9.258, 3.576, 12.269], [1.536, 7.498, 11.454], [5.403, 3.307, 6.518], [3.148, 7.397, 7.722], [1.824, 9.548, 8.046], [3.17, 6.574, 6.317], [3.683, 3.306, 8.495], [4.172, 9.455, 9.112], [4.993, 1.97, 11.648], [8.701, 3.368, 13.778], [8.004, 6.516, 12.735], [2.979, 4.906, 11.338], [5.361, 7.541, 12.689], [0.199, 6.823, 6.067], [8.494, 9.266, 6.639], [4.538, 7.1, 5.589], [6.724, 8.22, 5.068], [1.579, 2.124, 9.924], [5.181, 5.439, 18.263], [7.877, 6.436, 6.702], [0.592, 8.653, 8.633], [9.969, 5.03, 12.09], [10.077, 9.801, 9.116], [9.014, 0.392, 9.636], [9.64, 6.427, 12.904], [5.298, 0.745, 12.553], [7.638, 0.006, 8.877], [6.891, 7.594, 13.305], [5.049, 9.862, 11.659], [3.407, 5.007, 6.569], [8.854, 4.558, 8.496], [0.097, 7.612, 12.222], [5.357, 8.448, 6.006], [7.623, 8.921, 12.721], [4.016, 9.436, 6.348], [0.482, 9.302, 16.152], [8.147, 7.855, 5.857], [7.968, 3.675, 6.238], [6.979, 1.038, 6.53], [7.304, 10.127, 7.351], [1.449, 2.255, 11.489], [4.569, 5.826, 9.798], [4.164, 0.641, 13.841], [4.506, 4.257, 7.484], [0.11, 7.644, 7.469], [5.345, 5.358, 8.398], [4.926, 7.33, 10.206], [3.329, 9.028, 7.796], [9.567, 7.525, 5.089], [6.842, 2.643, 6.866], [8.24, 3.456, 10.928], [1.699, 1.394, 14.731], [2.899, 8.387, 11.671], [8.147, 10.422, 12.698], [2.882, 5.46, 9.737], [1.962, 9.511, 14.111], [4.616, 4.962, 11.229], [2.038, 8.762, 15.636], [9.437, 0.052, 13.671], [2.095, 0.904, 12.162], [10.371, 3.648, 23.93], [3.354, 9.301, 18.567], [3.378, 7.858, 20.014], [10.369, 10.339, 22.405], [5.12, 9.221, 22.118], [6.854, 5.352, 20.233], [5.111, 6.733, 19.803], [5.119, 6.499, 21.919], [5.12, 3.969, 22.109], [6.867, 3.65, 23.928], [1.605, 8.028, 18.245], [8.619, 9.224, 22.112], [5.111, 1.535, 19.81], [6.869, 5.088, 22.399], [10.372, 6.455, 23.87], [10.367, 1.206, 23.882], [6.903, 2.611, 19.966], [1.618, 9.219, 22.113], [10.314, 5.361, 20.248], [3.346, 5.376, 20.168], [1.618, 7.747, 23.502], [3.423, 2.66, 20.105], [3.348, 4.093, 18.395], [8.62, 3.974, 22.116], [8.578, 0.046, 18.323], [5.111, 2.857, 18.171], [8.652, 5.36, 18.403], [6.851, 9.348, 18.693], [5.127, 1.248, 21.921], [8.619, 6.501, 21.916], [3.366, 8.895, 23.932], [6.863, 0.099, 20.274], [6.858, 7.91, 20.103], [5.182, 8.112, 18.163], [6.806, 4.073, 18.48], [1.619, 2.5, 23.507], [8.6, 6.77, 19.849], [5.119, 7.748, 23.505], [3.204, 9.544, 16.463], [7.127, 4.278, 16.388], [10.371, 5.086, 22.399], [3.37, 6.452, 23.874], [1.624, 6.496, 21.916], [10.368, 8.896, 23.929], [3.369, 10.333, 22.404], [10.41, 9.332, 18.574], [6.868, 6.456, 23.873], [6.87, 8.897, 23.931], [8.62, 1.254, 21.921], [1.718, 1.544, 19.728], [1.621, 3.967, 22.112], [9.58, 1.347, 16.003], [3.37, 3.646, 23.929], [3.37, 5.085, 22.399], [8.618, 7.751, 23.501], [5.121, 2.502, 23.503], [3.372, 1.204, 23.873], [8.657, 1.505, 19.715], [1.615, 1.247, 21.924], [10.434, 2.718, 19.703], [5.141, 0.147, 18.269], [6.87, 10.339, 22.406], [8.686, 3.178, 15.855], [10.337, 7.904, 20.02], [2.387, 7.226, 15.478], [8.62, 2.501, 23.508], [10.331, 0.147, 20.228], [2.098, 2.546, 17.989], [6.874, 1.206, 23.881], [10.13, 4.289, 16.53], [3.409, 0.102, 20.226], [1.603, 6.672, 19.775], [2.375, 3.551, 11.95], [8.558, 6.57, 16.199], [10.05, 6.308, 14.432], [6.826, 0.769, 13.179], [1.41, 5.153, 18.356], [3.972, 1.201, 9.717], [8.54, 8.084, 18.149], [0.078, 0.321, 15.05], [1.604, 0.02, 18.409], [1.41, 3.885, 8.418], [2.105, 6.058, 12.064], [8.551, 2.846, 18.053], [1.514, 5.025, 15.163], [10.228, 4.228, 18.56], [4.724, 6.539, 16.069], [6.734, 7.44, 14.893], [3.467, 4.361, 16.405], [3.782, 1.624, 16.366]]}, "structure_after_r2SCAN": {"cell_angstrom": [10.5, 10.5, 29.0], "elements": "O O O O O O Si Si O Si Si O Si Si O O O Si O O O O O Si O Si O O O O O O Si O O Si Si Si O Si O O O O Si O O O Si O O Si Si Si O Si O O O Si O Si O O O Si O O O Si O O O Hf O Hf O O Hf O O O O O Hf Hf O O O O O O Hf O Hf O O O O Hf O O O O O O Hf Hf Hf Hf O O Hf O O O Hf Hf O O O Hf O O O Hf Hf Hf O Hf O O O Hf Hf O O Hf O O O O O Hf O Sr O O O Sr O Ti O Sr O O Sr Ti Sr O O Sr", "tags": "010010110101110000001111100001100101110110010101000011100010001111111111211221122212122212112112111122211112121122222122212122222121121112112111111111111111111111", "positions_angstrom": [[6.141, 8.973, 7.363], [10.467, 2.657, 12.048], [9.391, 1.949, 9.123], [10.166, 5.298, 6.317], [1.114, 7.682, 9.814], [6.963, 2.756, 8.475], [8.314, 3.191, 9.322], [2.587, 0.687, 13.487], [1.742, 6.793, 5.545], [4.582, 8.537, 11.182], [8.683, 5.002, 6.923], [8.757, 0.498, 11.172], [9.261, 3.761, 12.171], [1.595, 7.61, 11.39], [5.403, 3.307, 6.518], [3.148, 7.397, 7.722], [1.824, 9.548, 8.046], [3.17, 6.574, 6.317], [3.683, 3.306, 8.495], [4.172, 9.455, 9.112], [5.056, 2.165, 11.431], [8.685, 3.653, 13.658], [8.005, 6.709, 12.425], [3.026, 5.032, 11.337], [5.39, 7.782, 12.44], [0.199, 6.823, 6.067], [8.494, 9.266, 6.639], [4.538, 7.1, 5.589], [6.724, 8.22, 5.068], [1.485, 2.327, 9.843], [5.232, 5.921, 18.034], [7.877, 6.436, 6.702], [0.592, 8.653, 8.633], [9.968, 5.2, 11.834], [10.077, 9.801, 9.116], [9.025, 0.415, 9.614], [9.625, 6.585, 12.672], [5.337, 0.952, 12.364], [7.638, 0.006, 8.877], [6.911, 7.78, 13.052], [5.061, 10.083, 11.45], [3.407, 5.007, 6.569], [8.854, 4.558, 8.496], [0.139, 7.781, 12.091], [5.357, 8.448, 6.006], [7.663, 9.11, 12.525], [4.016, 9.436, 6.348], [0.513, 9.682, 15.992], [8.147, 7.855, 5.857], [7.968, 3.675, 6.238], [6.979, 1.038, 6.53], [7.304, 10.127, 7.351], [1.422, 2.426, 11.414], [4.622, 5.889, 9.783], [4.206, 0.874, 13.629], [4.506, 4.257, 7.484], [0.11, 7.644, 7.469], [5.345, 5.358, 8.398], [5.022, 7.403, 10.033], [3.329, 9.028, 7.796], [9.567, 7.525, 5.089], [6.842, 2.643, 6.866], [8.219, 3.51, 10.888], [1.769, 1.69, 14.496], [2.945, 8.52, 11.469], [8.162, 10.604, 12.635], [2.938, 5.533, 9.727], [1.987, 9.751, 13.929], [4.66, 5.115, 11.256], [2.069, 9.114, 15.505], [9.401, 0.252, 13.648], [2.123, 1.051, 11.969], [10.443, 4.197, 23.677], [3.437, 9.808, 18.327], [3.459, 8.393, 19.779], [10.441, 10.887, 22.152], [5.191, 9.769, 21.864], [6.924, 5.899, 19.976], [5.182, 7.256, 19.556], [5.19, 7.047, 21.665], [5.192, 4.517, 21.855], [6.939, 4.198, 23.674], [1.687, 8.514, 18.002], [8.691, 9.772, 21.859], [5.188, 2.049, 19.56], [6.941, 5.636, 22.145], [10.444, 7.003, 23.617], [10.439, 1.754, 23.629], [6.971, 3.148, 19.76], [1.69, 9.767, 21.86], [10.412, 5.891, 19.997], [3.426, 5.907, 19.92], [1.69, 8.295, 23.249], [3.5, 3.199, 19.852], [3.442, 4.573, 18.174], [8.692, 4.522, 21.863], [8.647, 0.542, 18.079], [5.213, 3.344, 17.922], [8.74, 5.848, 18.186], [6.917, 9.852, 18.44], [5.199, 1.796, 21.668], [8.691, 7.049, 21.662], [3.438, 9.443, 23.679], [6.931, 0.636, 20.005], [6.93, 8.446, 19.863], [5.257, 8.599, 17.906], [6.878, 4.588, 18.274], [1.691, 3.048, 23.254], [8.671, 7.293, 19.604], [5.19, 8.296, 23.252], [3.244, 9.973, 16.224], [7.22, 4.817, 16.185], [10.443, 5.634, 22.146], [3.442, 7.0, 23.621], [1.696, 7.044, 21.663], [10.439, 9.444, 23.676], [3.441, 10.881, 22.151], [10.476, 9.834, 18.35], [6.94, 7.004, 23.62], [6.941, 9.445, 23.678], [8.692, 1.802, 21.668], [1.797, 2.037, 19.473], [1.693, 4.515, 21.859], [9.711, 1.814, 15.827], [3.442, 4.194, 23.676], [3.442, 5.633, 22.146], [8.69, 8.299, 23.247], [5.193, 3.05, 23.25], [3.444, 1.752, 23.62], [8.707, 1.997, 19.481], [1.687, 1.795, 21.671], [10.512, 3.229, 19.436], [5.202, 0.646, 18.006], [6.941, 10.887, 22.153], [8.75, 3.645, 15.742], [10.412, 8.424, 19.786], [2.404, 7.576, 15.358], [8.692, 3.049, 23.254], [10.401, 0.685, 19.975], [2.215, 3.002, 17.726], [6.946, 1.755, 23.628], [10.228, 4.726, 16.364], [3.485, 0.642, 19.964], [1.694, 7.185, 19.533], [2.396, 3.678, 11.892], [8.664, 7.049, 15.996], [10.006, 6.437, 14.197], [6.831, 0.955, 13.042], [1.521, 5.642, 18.115], [3.806, 1.246, 9.715], [8.609, 8.578, 17.906], [0.122, 0.703, 14.911], [1.672, 0.504, 18.169], [1.42, 4.055, 8.38], [2.169, 6.199, 12.07], [8.569, 3.302, 17.823], [1.593, 5.388, 14.991], [10.336, 4.748, 18.358], [4.805, 6.914, 15.83], [6.796, 7.66, 14.635], [3.584, 4.748, 16.144], [3.88, 2.137, 16.107]]}, "run_times": ["melt and quench of 2 cells with the learned potential PET-MAD, 64 runs (162 atoms): 2,042 to 5,028 s each on 4 vCPUs (AMD EPYC, Intel Xeon).", "r²SCAN relaxation, 128 runs (162 atoms): 118 to 1,230 s each on 16 vCPUs (AMD EPYC, Intel Xeon).", "HSE06 single point, 4 runs (162 atoms): 370 to 527 s each on 16 vCPUs (AMD EPYC)."]}